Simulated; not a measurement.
{"formula": "Ta2Ni", "space_group": "I4/mcm", "property": "lattice thermal conductivity", "of": {"temperature_K": 600}, "method": {"name": "the phonons' Boltzmann equation with three-phonon, four-phonon and isotope scattering but none by electrons, and wave-like tunnelling between branches, on forces from r²SCAN", "program": "The DFT code, phono3py 4.13 and FourPhonon 1.3, with our own scripts for the force constants", "known_error": "In our test on six metals, against the lattice's part in published calculations that have the electrons' scattering, three came within 15% and three were about 2 to 4 times too high, and four carbides and nitrides that we checked for their high values were 4 to 9 times too high."}, "notes": ["The conductivity is a mean over directions, for the perfect lattice as it is at 0 K, whether or not that survives to this temperature.", "The force constants were fitted to the forces in 108 randomly displaced supercells, without the long-range forces of Born charges, which need a gap.", "In r²SCAN the crystal has no gap, or one of under 0.1 eV. Heat that electrons carry, which is most of a good metal's, is left out, and so is their scattering of phonons. In our test, InAs, InSb and black phosphorus, whose calculated gaps are under 0.1 eV, came within 13% of their measured conductivities. Cu, TiC and θ-TaN came within 15% of the lattice's part in published calculations that have that scattering, but W was 4 times as high. Al was about 2 to 3.5 times as high as published even without it.", "The strongest bonds set the cubic forces' share, which says little of a loosely held atom.", "The carriers' medians are weighted by the heat that each mode carries, and that of the free path needn't be the product of the other two. These medians follow whichever modes still carry the heat, so more scattering can raise them.", "Branches are counted from the lowest at each wavevector.", "The phonons' mesh has 2,106 wavevectors, and a listed mode's share of the heat is that of all its equivalent wavevectors together. The modes nearest Γ also stand for the longer waves that the mesh misses, so their shares, and those of the lowest frequencies, depend on the mesh.", "Tunnelling between branches is in the conductivity, and is left out of the shares of the heat and of the medians. Tunnelling isn't calculated again for any figure in grains, with one isotope or without four-phonon scattering.", "The grains' walls are taken to scatter every phonon.", "The heat capacity and the diffusivity too are the vibrations' alone.", "The supercells' electrons are smeared by 0.2 eV, which weakens any anomaly that comes from the Fermi surface.", "Wavevectors q are in the reciprocal axes of the conventional cell.", "The values leave out spin–orbit coupling."], "caution": "Some of these results are doubtful; see the notes after them.", "values": {"conductivity_W_per_m_K": 9.3, "conductivity_by_axis_W_per_m_K": {"a": 8.0, "b": 8.0, "c": 12}, "isotopically_pure_conductivity_W_per_m_K": 9.5, "conductivity_in_100_nm_grains_W_per_m_K": 6.4, "lattice_thermal_diffusivity_mm2_per_s": 3.5, "isochoric_heat_capacity_MJ_per_m3_K": 2.64, "heat_carriers": {"median_free_path_nm": 24, "median_speed_km_per_s": 2.3, "median_lifetime_ps": 12, "percent_of_heat_capacity_that_carries_half_the_heat": 2.7}, "frequency_below_which_heat_is_carried_cm-1": {"50%": 74, "90%": 214}, "percent_of_heat_by_frequency_cm-1": {"0 to 50": 31, "50 to 100": 38, "100 to 150": 15, "150 to 200": 4, "200 to 250": 4, "250 to 300": 5, "over 300": 2}, "percent_of_heat_by_branch": {"1": 19, "2": 19, "3": 29, "4": 3, "5": 2, "6": 4, "7 to 18": 23}, "modes_that_carry_the_most_heat": [{"branch": 3, "at": "q = (1/9, 0, 0)", "equivalent_wavevectors": 4, "frequency_cm-1": 29, "speed_km_per_s": 4.8, "lifetime_ps": 120, "percent_of_heat": 4.8}, {"branch": 3, "at": "q = (1/9, 0, 1/13)", "equivalent_wavevectors": 8, "frequency_cm-1": 38, "speed_km_per_s": 4.7, "lifetime_ps": 40, "percent_of_heat": 2.6}, {"branch": 3, "at": "q = (0, 0, 1/13)", "equivalent_wavevectors": 2, "frequency_cm-1": 26, "speed_km_per_s": 4.9, "lifetime_ps": 100, "percent_of_heat": 1.9}, {"branch": 2, "at": "q = (1/9, 0, 1/13)", "equivalent_wavevectors": 8, "frequency_cm-1": 21, "speed_km_per_s": 2.5, "lifetime_ps": 91, "percent_of_heat": 1.8}, {"branch": 3, "at": "q = (2/9, 1/9, 1/13)", "equivalent_wavevectors": 16, "frequency_cm-1": 66, "speed_km_per_s": 4.2, "lifetime_ps": 20, "percent_of_heat": 1.6}, {"branch": 3, "at": "q = (1/9, 1/9, 1/13)", "equivalent_wavevectors": 8, "frequency_cm-1": 47, "speed_km_per_s": 4.5, "lifetime_ps": 27, "percent_of_heat": 1.5}, {"branch": 3, "at": "q = (1/9, 1/9, 0)", "equivalent_wavevectors": 4, "frequency_cm-1": 40, "speed_km_per_s": 4.6, "lifetime_ps": 44, "percent_of_heat": 1.4}, {"branch": 2, "at": "q = (1/9, 0, 0)", "equivalent_wavevectors": 4, "frequency_cm-1": 15, "speed_km_per_s": 2.5, "lifetime_ps": 98, "percent_of_heat": 1.1}], "heat_capacity_weighted_anharmonic_linewidth_percent_of_frequency": 0.89, "cubic_forces_at_classical_thermal_displacements_percent_of_harmonic": 15, "four_phonon_percent_of_heat_carrying_phonons_scattering": 10, "tunnelling_percent_of_conductivity": 1}, "structure": {"cell": {"a": 6.19, "c": 4.84}, "sites": [["Ta", "8h", 0.1591, 0.6591, 0], ["Ni", "4a", 0, 0, 0.25]], "relaxed_in": "r²SCAN", "starting_structure": "a measured one from the Crystallography Open Database"}, "ground_state": {"method": "r²SCAN", "program": "dft", "energy_above_hull_meV_per_atom": 0, "magnetic_order": "none"}, "notes_on_the_results": {"notes": ["Its phonons live so long that scattering by electrons, which is left out, may well dominate. So the conductivity may be several times too high, and fall too fast with temperature.", "The conductivity would be 12% higher without four-phonon scattering, and 4% lower in the relaxation-time approximation.", "Our own correction for the longest sound waves, which phono3py's mesh samples poorly, gives 8% of the conductivity.", "A separate calculation of its harmonic spectrum, by frozen waves, found no imaginary mode at its own wavevectors."]}, "run_times": {"this_property": ["Drawing of randomly displaced supercells: 1 s on 4 vCPUs (AMD EPYC).", "r²SCAN single point, 98 runs: from 13 s (18 atoms, 75 k-points) to 2.7 min (30 atoms, 98 k-points) on 16 vCPUs, summing to 65 min.", "r²SCAN single point, 14 runs (18 atoms): from 27 s (50 k-points) to 38 s (60 k-points) on 4 vCPUs (AMD EPYC), summing to 7.5 min.", "phono3py and FourPhonon, phonon Boltzmann transport with three-phonon scattering and randomly sampled four-phonon processes, after a fit of force constants to given forces (6 atoms, 2,106 three-phonon q-points): 2.4 min on 16 vCPUs (AMD EPYC).", "Together these used 18 vCPU-hours."]}}